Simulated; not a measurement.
{"formula": "PbMoO4", "space_group": "I4_1/a", "property": "the elastic constants, and the bulk, shear and Young's moduli", "method": {"name": "small strains, starting from the crystal as relaxed in revPBE", "program": "our DFT code", "run_in": "revPBE", "as_run": ["Our DFT code strained the relaxed crystal, in revPBE."], "in_general": "The cell is strained slightly along each independent direction, its atoms are relaxed, and the elastic constants are read from the stresses, in the ground state's own method and magnetic order. The moduli are Hill's means for a dense polycrystal at 0 K. They say how a perfect crystal gives at first, and nothing of when it yields or breaks. Our DFT code, VASP or ABINIT gives the forces and stresses, and our own scripts fit the constants to them. Outside our DFT code they also relax the atoms, and they correct VASP's stress for its cutoff."}, "notes": ["Our DFT code strained the relaxed crystal, in revPBE."], "values": {"bulk_modulus_in_GPa": 56, "shear_modulus_in_GPa": 16, "Young's_modulus_in_GPa": 45}, "structure": {"origin_choice": 2, "cell": {"a": 5.561, "c": 12.538}, "sites": [["Pb", "4a", 0, 0.25, 0.125], ["Mo", "4b", 0, 0.25, 0.625], ["O", "16f", 0.1308, 0.0152, 0.7036]], "relaxed_in": "revPBE", "starting_structure": "a measured one from the Crystallography Open Database"}, "notes_on_the_results": {"notes": ["Elastic constants in GPa (atoms relaxed under strains of about 1%, x along a and y in the plane of a and b): C₁₁ = 81.7, C₁₂ = 54.5, C₁₃ = 41.9, C₃₃ = 72.3, C₄₄ = 17.8, C₆₆ = 24.3, C₁₆ = −11.4.", "A polycrystal, by Hill's mean: bulk modulus 56.4 GPa, shear modulus 16.3 GPa, Young's modulus 44.6 GPa, Poisson's ratio 0.37."]}, "run_times": {"this_calculation": ["Our DFT code, revPBE relaxation in a fixed cell for the elastic constants, 4 runs (12 atoms, 128 k-points): from 13 s (6 steps) to 65 s (7 steps) on 16 vCPUs (Intel Xeon), summing to 2.0 min.", "Our DFT code, revPBE relaxation in a fixed cell for the elastic constants (12 atoms, 128 k-points, 1 step): 6 s on 4 vCPUs (Intel Xeon).", "Together these used 32 vCPU-minutes."]}}